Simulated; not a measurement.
{"film": "amorphous In–Ga–Zn oxide (In:Ga:Zn = 2:3:1)", "defect": "an oxygen vacancy", "method": "Plane-wave PAW DFT in VASP 6.6.1, with the potentials In_d, Ga_d_GW, Zn, O and H, at 450 eV, in a periodic amorphous cell of about 72 metal atoms, made self-consistent at the one k-point (¼, ¼, ¼). Each run begins with a rough one in PBEsol, which in a charged cell gives a BRMIX warning, as it starts from neutral atoms. Every run is a single point at a structure that r²SCAN relaxed in our DFT code, in a cell that a learned potential had quenched. A defect's structure is a minimum from a search about one site. It needn't be the lowest there, nor its charge the stable one. The cell has one defect for about 100 O, and a uniform background cancels any charge. Its O are matched to the perfect film's by the least movement, which also names any vacant site, and a distance from the defect is from the nearest of that site and its H. r²SCAN and LAK are meta-GGAs, and HSE06 is a screened hybrid. A quadrupole coupling, as NMR sees it, is C_Q = eQV_zz/h, where V_zz is the largest principal value in size of the electric field gradient at the nucleus, with the atoms at rest and no spin. η is that tensor's asymmetry, from 0 to 1, and near 1 the sign of C_Q means little. Q is 2.85783 for ²H, −25.58 for ¹⁷O, 772 for ¹¹⁵In, 107 for ⁷¹Ga and 122 for ⁶⁷Zn, in mb (Pyykkö, Mol. Phys. 116, 1328, 2018), the last good to 8%. The cores are frozen, so their polarisation is left out. The atoms described are any H, any hydroxyl's O, the nearest metal to any H on metal and, where electrons are trapped, the nearby metal or pair of metals whose spheres gain most s electrons in r²SCAN. Beside an H, those must also match the metals that hold the electrons in our DFT code. If that leaves no O or no metal, the most changed one is added, which is that within 4 Å whose 1s level the defect moves most, up or down. In, Ga and Zn count as bonded to O within 2.65, 2.35 and 2.5 Å, and to H within 2.45, 2.2 and 2.25, and H to O within 1.3.", "film's_making": "The film is modelled by 8 cubic, periodic and stoichiometric cells of 174 atoms, with no surface and no hydrogen of their own. A learned potential cooled each from a melt, at 10 K/ps from 1,900 to 700 K, at no pressure. r²SCAN relaxed the cells to zero pressure, though a cube keeps a shear stress of about 1 GPa, and aged them: it put a vacancy (neutral, and +2) or a proton at each O, or a hydride beside each metal atom, relaxed, undid that and relaxed again, and kept any form that was over 0.04 eV lower with no O–O or metal–metal bond. A wider search can still find lower ones. A sputtered or ALD film isn't made so, and its structure may differ.", "known_errors": "Against PySCF's r²SCAN with all electrons in 11 small molecules, the gradients at In, Ga and Zn were on average 10 to 12% too small with the usual potentials, and 2 to 4% with semicore ones, which free the next s and p shells. With either they were about 4% too small at O, and 3% too large at H. In four cells of amorphous InGaZnO₄, semicore potentials raised In's by 10%, Ga's by 9% and Zn's by 4%. No value here is corrected for that. In five defects' cells with the usual potentials, a cutoff of 600 eV or four k-points moved an element's in r²SCAN by under 1% on average. No larger cell was tried, and no second code has repeated a film.", "lab_check": "Against seven measured couplings of Zn, Ga and O in crystalline oxides and hydroxides, r²SCAN's median miss was 20%, which misses our bar of 15%, LAK's 20% and HSE06's 18%. r²SCAN's were 20 to 26% too small at three Ga, 43% at the one Zn, and up to 17% too large at three O. With semicore potentials, which we tried afterwards, its median miss was 18%. We found none at In or H, or in a film.", "series": "Quadrupole couplings: oxygen vacancies in amorphous In–Ga–Zn oxide (In:Ga:Zn = 2:3:1)", "cell": {"name": "cell 5, site 98", "atoms_with_no_defect": "In24 Ga36 Zn12 O102", "side_Å": 12.95, "film's_density_g/cm³": 5.81}, "charge": "+2", "metals_about_the_vacant_site_in_the_perfect_film": "In4", "atoms_within_4_Å_of_the_defect_or_described_below,_by_their_numbers_in_this_cell,_xyz_in_Å": "the vacant site: 0.00 0.00 0.00; In 11: 0.77 1.61 -1.20; O 82: -0.99 -1.93 -0.85; O 147: 1.76 1.34 0.72; In 8: -1.07 -0.62 2.07; O 79: -0.17 0.00 -2.41; O 164: 1.00 -1.33 1.94; In 23: -2.20 -0.24 -1.36; O 144: -2.57 0.00 0.73; Ga 37: 0.42 -1.82 -2.00; O 154: -0.57 2.75 -0.15; In 22: 2.62 -0.88 0.65; O 98: 2.05 -1.86 -1.17; O 125: -0.91 1.43 2.65; In 3: 0.28 2.85 1.72; O 101: 2.52 1.12 -2.17; O 99: -1.32 -2.68 1.87; O 162: -2.75 1.78 -1.76; Ga 26: -1.33 -3.56 -0.06", "nuclei": [{"nucleus": "¹⁷O of atom 79", "is": "the most changed O within 4 Å", "neighbours_(and_how_many_O_each_metal_has)": "Ga at 1.96 Å (4 O), In at 2.22 Å (5 O), In at 2.27 Å (5 O), In at 2.30 Å (6 O)", "from_the_defect_Å": 2.42, "in_the_perfect_film": "Ga at 1.91 Å (4 O), In at 2.14 Å (5 O), In at 2.38 Å (6 O), In at 2.39 Å (6 O)", "moved_from_there_Å": 0.29, "in_the_perfect_film_in_r²SCAN": {"C_Q_MHz": 3.97, "η": 0.99}, "C_Q_MHz": {"r²SCAN": 3.13, "LAK": 3.06, "HSE06": 3.13}, "η": {"r²SCAN": 0.6, "LAK": 0.62, "HSE06": 0.59}}, {"nucleus": "¹¹⁵In of atom 8", "is": "the most changed metal within 4 Å", "neighbours": "O at 2.09, 2.11, 2.13, 2.19 and 2.19 Å; nearest metal Zn at 3.38 Å", "from_the_defect_Å": 2.41, "in_the_perfect_film": "O at 2.13, 2.15, 2.17, 2.20, 2.24 and 2.27 Å; nearest metal In at 3.27 Å", "moved_from_there_Å": 0.23, "in_the_perfect_film_in_r²SCAN": {"C_Q_MHz": -91, "η": 0.35}, "C_Q_MHz": {"r²SCAN": 254, "LAK": 251, "HSE06": 268}, "η": {"r²SCAN": 0.67, "LAK": 0.68, "HSE06": 0.67}}], "other_atoms_within_4_Å": {"columns": "the atom (and its neighbours), its distance from the defect in Å, C_Q in MHz in the perfect film in r²SCAN, the same here in r²SCAN, LAK and HSE06, and η here in r²SCAN", "rows": ["In 11 (5 O, was 6 O) 2.15 389 -319 -316 -339 0.35", "O 82 (InGa2) 2.33 5.27 4.45 4.08 4.72 0.27", "O 147 (In3Ga) 2.33 3.91 4.60 4.29 4.84 0.62", "O 164 (In4) 2.56 -1.45 -2.69 -2.56 -2.79 0.74", "In 23 (6 O) 2.60 147 135 135 144 0.33", "O 144 (In2Ga) 2.67 4.10 5.56 5.21 5.81 0.53", "Ga 37 (4 O) 2.74 -14.6 18.7 18.7 19.5 0.88", "O 154 (In3) 2.81 5.12 5.58 5.09 5.91 0.13", "In 22 (6 O, was 5 O) 2.84 -258 363 360 380 0.71", "O 98 (InGa2) 3.01 5.60 5.55 5.11 5.81 0.26", "O 125 (In3Zn) 3.14 0.91 -1.80 -1.69 -1.85 0.59", "In 3 (5 O) 3.34 182 200 198 213 0.87", "O 101 (InGa2) 3.51 4.62 4.08 3.66 4.31 0.91", "O 99 (In2Ga2) 3.52 -2.70 2.78 2.65 -2.89 0.97", "O 162 (In2Ga) 3.72 5.16 5.69 5.32 5.97 0.31", "Ga 26 (5 O) 3.80 -14.1 10.9 11.0 11.3 0.73"]}, "run_times": ["r²SCAN ground state, with core levels and field gradients, in VASP, 2 runs (173 to 174 atoms): 768 to 821 s each on 16 vCPUs (AMD EPYC, Intel Xeon).", "LAK ground state, with core levels and field gradients, in VASP (173 atoms): 745 s on 16 vCPUs (AMD EPYC).", "HSE06 ground state, with core levels and field gradients, in VASP (173 atoms): 3,417 s on 16 vCPUs (Intel Xeon)."]}